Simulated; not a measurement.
{"formula": "Ca11Re4O24", "space_group": "I4_1", "property": "Bader charges", "method": {"name": "r²SCAN, with Bader's analysis of the density", "program": "our DFT code", "known_error": "In our tests on over 100 crystals, our DFT code's and VASP's mean charges of an element differed by 0.01 e in the median, and by about 0.3 e at most, in perchlorates, where our DFT code's match a calculation with all the electrons."}, "notes": ["Sites are numbered by element in the order of the structure's list, and are given only where an element's atoms differ by 0.05 e or more.", "A Bader charge is not an oxidation state: in a salt it's usually smaller, and in an alloy it also counts how the atoms share the space.", "Our own script averages the atoms' charges, and gives any maximum of the density on a bond between two like atoms of a non-metal or metalloid to those atoms.", "Electrons between the atoms, as in an electride, count as an atom's unless the density has a maximum there.", "The values leave out spin–orbit coupling.", "The remaining notes are on the crystal's structure and ground state.", "Without a U, r²SCAN can turn an insulating oxide or halide with moments into a metal.", "The magnetic orders were compared without spin–orbit coupling, which is strong on Re, and can change which is lowest.", "r²SCAN can give a metal moments that are too large, or that the real one lacks, and can choose the wrong order."], "caution": "The crystal's structure or ground state is in some doubt; see the notes after the results.", "structure": {"cell": {"a": 11.023, "c": 16.282}, "sites": [["Ca", "4a", 0, 0, 0], ["Ca", "4a", 0, 0, 0.2098], ["Ca", "4a", 0, 0, 0.5107], ["Ca", "8b", 0.0182, 0.2787, 0.0849], ["Ca", "8b", 0.0186, 0.7816, 0.6743], ["Ca", "8b", 0.1986, 0.2689, 0.5161], ["Ca", "8b", 0.201, 0.7681, 0.2469], ["Re", "8b", 0.0009, 0.2486, 0.8796], ["Re", "8b", 0.0001, 0.2412, 0.3805], ["O", "8b", 0.0122, 0.1945, 0.2665], ["O", "8b", 0.0131, 0.708, 0.4949], ["O", "8b", 0.0841, 0.6707, 0.9636], ["O", "8b", 0.0869, 0.1694, 0.7955], ["O", "8b", 0.1045, 0.3824, 0.8602], ["O", "8b", 0.1042, 0.883, 0.8993], ["O", "8b", 0.1023, 0.6844, 0.8007], ["O", "8b", 0.107, 0.1821, 0.9569], ["O", "8b", 0.1047, 0.6134, 0.347], ["O", "8b", 0.1103, 0.1165, 0.4157], ["O", "8b", 0.133, 0.3444, 0.3706], ["O", "8b", 0.1459, 0.835, 0.3892]], "relaxed_in": "r²SCAN", "starting_structure": "a measured one from the Crystallography Open Database"}, "values": {"mean_charges_e": {"Ca": 1.61, "Re": 2.97, "O": -1.23}, "charges_of_unlike_sites_e": {"Re1": 3.12, "Re2": 2.82, "O1": -1.26, "O2": -1.27, "O3": -1.2, "O4": -1.2, "O5": -1.23, "O6": -1.22, "O7": -1.2, "O8": -1.2, "O9": -1.36, "O10": -1.26, "O11": -1.22, "O12": -1.16}, "mean_basin_volumes_Å3": {"Ca": 11.6, "Re": 8.9, "O": 13.8}}, "ground_state": {"method": "r²SCAN", "program": "our DFT code", "energy_above_hull_meV_per_atom": 1, "magnetic_order": "ferromagnetic", "kind_of_order_is_decided_in_this_method": false}, "notes_on_the_results": {"notes": ["The remaining notes are on the crystal's structure and ground state.", "The magnetic order is undecided, since the lowest states are too close to rank with confidence.", "The ground state's Fermi level lies about 0.3 eV above a gap of about 2.1 eV, with 4 electrons between them for every 78 atoms."]}, "run_times": {"this_property": ["Our DFT code, r²SCAN single point with Bader charges (78 atoms, 128 k-points, spin-polarised): 9.9 min on 16 vCPUs (AMD EPYC)."]}}